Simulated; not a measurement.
{"formula": "V2(SO4)3", "space_group": "C2/c", "property": "Bader charges", "method": {"name": "r²SCAN+U (U = 1 eV on V), with Bader's analysis of the density", "program": "our DFT code", "known_error": "In our tests on over 100 crystals, our DFT code's and VASP's mean charges of an element differed by 0.01 e in the median, and by about 0.3 e at most, in perchlorates, where our DFT code's match a calculation with all the electrons."}, "notes": ["Sites are numbered by element in the order of the structure's list, and are given only where an element's atoms differ by 0.05 e or more.", "A Bader charge is not an oxidation state: in a salt it's usually smaller, and in an alloy it also counts how the atoms share the space.", "Our own script averages the atoms' charges, and gives any maximum of the density on a bond between two like atoms of a non-metal or metalloid to those atoms.", "The remaining notes are on the crystal's structure and ground state.", "In our tests on oxides, the gap in r²SCAN with a U missed measured ones by 0.5 eV on average, and was about as often too wide as too narrow.", "r²SCAN+U can choose the wrong magnetic order, or give one to a crystal that really has none."], "caution": "The crystal's structure or ground state is in some doubt; see the notes after the results.", "structure": {"cell": {"a": 12.728, "b": 7.934, "c": 8.643, "beta": 113.5}, "sites": [["V", "8f", 0.127, 0.2421, 0.0194], ["S", "4e", 0, 0.4408, 0.25], ["S", "8f", 0.1438, 0.135, 0.6644], ["O", "8f", 0.0198, 0.125, 0.6181], ["O", "8f", 0.0681, 0.3335, 0.1861], ["O", "8f", 0.0789, 0.4527, 0.8866], ["O", "8f", 0.1858, 0.0367, 0.1485], ["O", "8f", 0.1787, 0.2616, 0.5795], ["O", "8f", 0.2, 0.1682, 0.8584]], "relaxed_in": "r²SCAN+U (U = 1 eV on V)", "starting_structure": "a calculated one from the Alexandria database"}, "values": {"mean_charges_e": {"V": 2.08, "S": 4.1, "O": -1.37}, "charges_of_unlike_sites_e": {"S1": 4.17, "S2": 4.07, "O1": -1.4, "O2": -1.39, "O3": -1.39, "O4": -1.35, "O5": -1.35, "O6": -1.35}, "mean_basin_volumes_Å3": {"V": 8.2, "S": 3.5, "O": 14.3}}, "ground_state": {"method": "r²SCAN+U", "program": "our DFT code", "energy_above_hull_meV_per_atom": 59, "magnetic_order": "ferromagnetic"}, "notes_on_the_results": {"notes": ["The remaining notes are on the crystal's structure and ground state.", "The crystal lies 59 meV per atom above another structure of this formula, one from the Materials Project in space group P2_1/c."]}, "run_times": {"this_property": ["Our DFT code, r²SCAN+U single point with Bader charges (34 atoms, 128 k-points, spin-polarised): 83 s on 16 vCPUs (AMD EPYC)."]}}